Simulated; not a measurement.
{"formula": "SrCuBiSb", "space_group": "P4/nmm", "property": "Bader charges", "method": {"name": "r²SCAN+rVV10, with Bader's analysis of the density", "program": "our DFT code", "known_error": "In our tests on over 100 crystals, our DFT code's and VASP's mean charges of an element differed by 0.01 e in the median, and by about 0.3 e at most, in perchlorates, where our DFT code's match a calculation with all the electrons."}, "notes": ["A Bader charge is not an oxidation state: in a salt it's usually smaller, and in an alloy it also counts how the atoms share the space.", "Our own script averages the atoms' charges, and gives any maximum of the density on a bond between two like atoms of a non-metal or metalloid to those atoms.", "Electrons between the atoms, as in an electride, count as an atom's unless the density has a maximum there.", "The values leave out spin–orbit coupling."], "structure": {"origin_choice": 2, "cell": {"a": 4.489, "c": 10.696}, "sites": [["Sr", "2c", 0.25, 0.25, 0.2361], ["Cu", "2a", 0.75, 0.25, 0], ["Bi", "2b", 0.75, 0.25, 0.5], ["Sb", "2c", 0.25, 0.25, 0.8713]], "relaxed_in": "r²SCAN+rVV10", "starting_structure": "a calculated one from the Alexandria database"}, "values": {"mean_charges_e": {"Sr": 1.38, "Cu": -0.11, "Bi": -0.49, "Sb": -0.78}, "mean_basin_volumes_Å3": {"Sr": 19.8, "Cu": 15.9, "Bi": 38.1, "Sb": 34.0}}, "ground_state": {"method": "r²SCAN+rVV10", "program": "our DFT code", "energy_above_hull_meV_per_atom": 52, "magnetic_order": "none"}, "run_times": {"this_property": ["Our DFT code, r²SCAN+rVV10 single point with Bader charges (8 atoms, 384 k-points): 24 s on 4 vCPUs (AMD EPYC)."]}}